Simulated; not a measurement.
{"formula": "Hg3In2S6", "space_group": "R3", "property": "relaxed structure and formation energy", "method": {"name": "r²SCAN+rVV10", "program": "dft"}, "notes": ["A learned potential took the relaxation's first steps, and DFT finished it. No distortion of lower symmetry was looked for, except any that an order of spins or orbitals brings, so the crystal may be unstable against one.", "The values with spin–orbit coupling rest on a further run, with no atom moved. All the others leave it out.", "The hull is built from a list of measured and predicted phases of these elements, in the same method. Most of those were relaxed by a learned potential and then loosely by DFT, which in a few left the potential's cell as it was.", "A label such as In1 counts that element's sites, in the structure's order.", "Our list of phases has no other structure of this formula, so none was compared.", "Without spin–orbit coupling, a narrow gap in r²SCAN+rVV10 of a compound of Sb, Te, Hg or Tl can be too wide as well as too narrow."], "structure": {"cell": {"a": 7.04, "c": 19.76}, "sites": [["Hg", "9b", 0.0015, 0.2987, 0], ["In", "3a", 0, 0, 0.1669], ["In", "3a", 0, 0, 0.4985], ["S", "3a", 0, 0, 0.2916], ["S", "3a", 0, 0, 0.6238], ["S", "3a", 0, 0, 0.9342], ["S", "9b", 0.0013, 0.3271, 0.7939]], "relaxed_in": "r²SCAN+rVV10", "before_relaxation": {"source": "a calculated one, made by putting other elements into a structure from the Materials Project or the Crystallography Open Database and relaxing it with the learned potential PET-OMat", "space_group": "R3", "cell": {"a": 7.225, "c": 20.072}, "sites": [["Hg", "9b", 0.0038, 0.3042, 0], ["In", "3a", 0, 0, 0.1672], ["In", "3a", 0, 0, 0.5006], ["S", "3a", 0, 0, 0.2917], ["S", "3a", 0, 0, 0.6258], ["S", "3a", 0, 0, 0.9394], ["S", "9b", 0.0003, 0.3381, 0.7949]]}}, "values": {"formation_energy_eV_per_atom": -0.437, "energy_above_hull_meV_per_atom": 66, "cohesive_energy_eV_per_atom": 2.8, "band_gap_eV": 0.91, "gap_is_direct": true, "least_direct_gap_eV": 0.91, "density_g_per_cm3": 6.01, "volume_Å3_per_atom": 25.7, "magnetic_order": "none", "formation_energy_with_spin_orbit_eV_per_atom": -0.444, "band_gap_with_spin_orbit_eV": 0.88, "least_direct_gap_with_spin_orbit_eV": 0.88, "dimensions_of_bonding": 3, "is_polar": true, "nearest_neighbours_Å": {"In–S": 2.46, "Hg–S": 2.47}, "neighbours": {"Hg": "4 S at 2.47 to 2.63 Å [HgS₄ tetrahedron, angles 102 to 128°]", "In1 and In2": "4 S at 2.46 to 2.49 Å [InS₄ tetrahedron]", "S1 and S2": "1 In at 2.46 to 2.48 Å and 3 Hg at 2.61 to 2.63 Å", "S3": "3 Hg at 2.47 Å", "S4": "2 In at 2.49 Å and 1 Hg at 2.53 Å"}, "shortest_distances_of_other_pairs_Å": {"Hg–Hg": 3.63, "Hg–In": 3.91}, "lowest_mixture_of_other_formulas": [{"formula": "HgIn2S4", "space_group": "Fd-3m", "share_of_atoms": 0.636, "formation_energy_eV_per_atom": -0.653, "structure_is_from": "the Materials Project"}, {"formula": "HgS", "space_group": "P3_221", "share_of_atoms": 0.364, "formation_energy_eV_per_atom": -0.242, "structure_is_from": "the Materials Project"}], "energy_above_that_mixture_meV_per_atom": 66}, "notes_on_the_results": {"notes": ["Through its 4 S, Hg shares corners with 6 Hg (Hg–S–Hg 95 to 110°) and 4 In. Through its 4 S, each In shares corners with 6 Hg and 3 In (In–S–In 109°).", "The formation energy is relative to solid Hg, fcc In and orthorhombic S₈.", "No moments survive from a start with parallel spins.", "The band gap is direct, at Γ."], "on_the_method": {"known_error": "On compounds with a large volume per atom in our tests, it missed measured formation enthalpies by 0.06 eV per atom and volumes by 1.7% on average. Its competing phases and elements may have used any of our builds. Put on one zero, their energies agreed within 0.13 meV per atom in nine of ten, but about one magnetic run in fifty ended in another state."}}, "run_times": {"relaxation_and_ground_state": ["The learned potential PET-MAD, first guess at the structure, which DFT may not use (11 atoms): 9 s on 4 vCPUs (AMD EPYC).", "r²SCAN+rVV10 single point, 4 runs (11 atoms): from 6 s (50 k-points) to 27 s (50 k-points, spin-polarised) on 4 vCPUs, summing to 57 s.", "r²SCAN+rVV10 relaxation (11 atoms, 4×4×4 k-mesh, 6 steps): 15 s on 4 vCPUs (Intel Xeon 6975P-C).", "r²SCAN+rVV10 single point with band energies, 2 runs (11 atoms, 98 k-points): 9 s (bands at 7 k-points) and 38 s (bands at 88 k-points) on 4 vCPUs.", "r²SCAN+rVV10+SOC single point with band energies (11 atoms, 50 k-points, bands at 8 k-points): 21 s on 4 vCPUs (Intel Xeon 6975P-C).", "Together these used 9.9 vCPU-minutes."]}}